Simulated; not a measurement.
{"formula": "Cu15Ge4", "space_group": "I-43d", "property": "relaxed structure and formation energy", "method": {"name": "r²SCAN", "program": "dft", "known_error": "On alloys and other crystals with few anions or none in our tests, it missed measured formation enthalpies by 0.05 eV per atom and volumes by 1.5% on average. Its competing phases and elements may have used any of our builds. Put on one zero, their energies agreed within 0.13 meV per atom in nine of ten, but about one magnetic run in fifty ended in another state."}, "notes": ["A learned potential took the relaxation's first steps, and DFT finished it. No distortion of lower symmetry was looked for, except any that an order of spins or orbitals brings, so the crystal may be unstable against one.", "The hull is built from a list of measured and predicted phases of these elements, in the same method. Most of those were relaxed by a learned potential and then loosely by DFT, which in a few left the potential's cell as it was.", "In our tests the cohesive energies of 22 transition metals missed by 0.4 eV per atom on average, and a compound carries its elements' errors in proportion.", "The states at the Fermi level are averaged over about 0.1 eV.", "A label such as Cu1 counts that element's sites, in the structure's order.", "The formation energy is relative to fcc Cu and diamond Ge.", "Our list of phases has no other structure of this formula, so none was compared."], "structure": {"cell": {"a": 9.778}, "sites": [["Cu", "12a", 0.375, 0, 0.25], ["Cu", "48e", 0.0377, 0.3926, 0.1659], ["Ge", "16c", 0.2048, 0.2048, 0.2048]], "relaxed_in": "r²SCAN", "before_relaxation": {"source": "a guess, made by putting other elements into another crystal's structure, and relaxing or resizing it with learned potentials", "space_group": "I-43d", "cell": {"a": 9.794}, "sites": [["Cu", "12a", 0.375, 0, 0.25], ["Cu", "48e", 0.0384, 0.3915, 0.1654], ["Ge", "16c", 0.2052, 0.2052, 0.2052]]}}, "values": {"formation_energy_eV_per_atom": 0.015, "energy_above_hull_meV_per_atom": 15, "cohesive_energy_eV_per_atom": 3.88, "band_gap_eV": 0.0, "states_at_fermi_level_per_eV_per_atom": 0.19, "unenhanced_sommerfeld_coefficient_mJ_per_K2_per_mol_of_atoms": 0.45, "density_g_per_cm3": 8.84, "volume_Å3_per_atom": 12.3, "magnetic_order": "none", "dimensions_of_bonding": 3, "is_polar": false, "nearest_neighbours_Å": {"Cu–Ge": 2.49, "Cu–Cu": 2.5}, "neighbours": {"Cu1": "8 Cu (4 at 2.50 and 4 at 2.64 Å) and 4 Ge at 2.64 Å [distorted cuboctahedron]", "Cu2": "3 Ge (1 at 2.49, 1 at 2.55 and 1 at 2.58 Å) and 10 Cu at 2.50 to 3.06 Å", "Ge": "12 Cu at 2.49 to 2.64 Å"}, "lowest_mixture_of_other_formulas": [{"formula": "Cu", "share_of_atoms": 0.789}, {"formula": "Ge", "share_of_atoms": 0.21}], "energy_above_that_mixture_meV_per_atom": 15}, "notes_on_the_results": {"notes": ["The relaxed crystal is itself among the listed phases, one built by analogy with a form of Cu₁₅Si₄.", "No lower state came from starting with parallel spins."]}, "run_times": {"relaxation_and_ground_state": ["The learned potential PET-MAD, first guess at the structure, which DFT may not use (38 atoms): 10 s on 4 vCPUs (AMD EPYC).", "r²SCAN single point (38 atoms, 3×3×3 k-mesh, spin-polarised): 59 s on 4 vCPUs (Intel Xeon).", "r²SCAN single point, 4 runs (38 atoms): from 12 s (6×6×6 k-mesh) to 34 s (5×5×5 k-mesh, spin-polarised, light settings) on 16 vCPUs, summing to 91 s.", "r²SCAN relaxation (38 atoms, 5×5×5 k-mesh, 5 steps): 18 s on 16 vCPUs (AMD EPYC).", "r²SCAN single point with band energies, 2 runs (38 atoms, 5×5×5 k-mesh, bands at 29 k-points): 21 to 65 s each on 16 vCPUs.", "Together these used 57 vCPU-minutes."]}}